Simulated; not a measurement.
{"formula": "BaB6", "space_group": "Pm-3m", "property": "Seebeck coefficient against doping and temperature", "of": {"carriers": "holes"}, "method": {"name": "Boltzmann equation at a constant relaxation time, on HSE06's bands with spin–orbit coupling, as our own script fitted them to its levels and r²SCAN's", "program": "The DFT code and BoltzTraP2 26.3.1", "known_error": "In our tests on five undoped semimetals at 300 K, it had the wrong sign in two, and missed the measured coefficients by 8 to 79 μV/K, while it gave another, Fe₂VAl, a false gap of about 1 eV. In later tests with the DFT code on ScAs and WSi₂, whose bands overlap by over 1 eV, it had the right signs, and missed their small coefficients by up to 7 μV/K. In our tests on 16 doped crystals with gaps under 1 eV in r²SCAN, it missed 66 measured coefficients by 20 μV/K in the median, and nine in ten by under 70."}, "notes": ["BoltzTraP2 interpolated the bands from 112 k-points that symmetry leaves distinct, and misses further points near the edges by about 1 meV.", "The undoped values hang on the gap, and the coefficient above all on the assumption that electrons and holes have the same relaxation time. At 300 K they hold only for a perfect crystal, since a real one's defects can outnumber so few carriers.", "Each mass is that of one parabolic band with as many holes and the same conductivity or Seebeck coefficient. Those are of the holes alone, and count the undoped crystal's own among them.", "While one sign of carrier conducts, the coefficient depends on how the relaxation time changes with energy, and not on its length. The second set of values has scattering in proportion to the density of states, which in doped crystals missed measurements by more, nearly always falling short, and sometimes had the wrong sign.", "The highest power factor is sought among the dopings of 10¹⁷ to 10²¹ per cm³ that give the coefficient the carriers' own sign, and leave the Fermi level within 0.5 eV of the gap.", "Doping only moves the Fermi level in the static crystal's bands, which is crude at 10²¹ per cm³. Phonon drag and polarons are left out, and whether the crystal can be so doped or so heated isn't calculated."], "caution": "Some of these results are doubtful; see the notes after them.", "values": {"net_doping_per_cm3": [1e+18, 1e+19, 1e+20, 1e+21], "seebeck_coefficient_microvolt_per_K": {"300 K": [494, 299, 128, 45], "600 K": [156, 383, 215, 87], "900 K": [-27, 156, 269, 122]}, "seebeck_coefficient_with_scattering_by_density_of_states_microvolt_per_K": {"300 K": [434, 241, 79, -10], "600 K": [-117, 286, 143, 27], "900 K": [-206, -93, 174, 66]}, "conductivity_over_relaxation_time_1e18_per_ohm_m_s": {"300 K": [0.089, 0.88, 8.3, 57], "600 K": [0.21, 0.79, 7.4, 53], "900 K": [1.3, 1.4, 6.4, 50]}, "undoped_seebeck_coefficient_microvolt_per_K": {"300 K": -57, "600 K": -43, "900 K": -48}, "undoped_seebeck_coefficient_with_scattering_by_density_of_states_microvolt_per_K": {"300 K": -378, "600 K": -252, "900 K": -214}, "undoped_conductivity_over_relaxation_time_1e18_per_ohm_m_s": {"300 K": 0.0016, "600 K": 0.2, "900 K": 1.3}, "undoped_carriers_of_each_sign_per_cm3": {"300 K": 7800000000000000.0, "600 K": 1.1e+18, "900 K": 7.7e+18}, "fermi_level_below_the_valence_band_top_eV": {"300 K": [-0.08, -0.02, 0.07, 0.26], "600 K": [-0.2, -0.11, 0.03, 0.24], "900 K": [-0.24, -0.2, -0.03, 0.21]}, "conductivity_mass_in_electron_masses": {"300 K": [0.32, 0.32, 0.34, 0.5], "600 K": [0.36, 0.37, 0.38, 0.53], "900 K": [0.43, 0.43, 0.44, 0.57]}, "seebeck_mass_in_electron_masses": {"300 K": [1.0, 1.0, 1.1, 1.5], "600 K": [1.1, 1.1, 1.2, 1.5], "900 K": [1.3, 1.3, 1.3, 1.5]}, "highest_power_factor_over_relaxation_time_1e10_W_per_m_K2_s": {"300 K": 14, "600 K": 42, "900 K": 75}, "doping_at_that_power_factor_per_cm3": {"300 K": 1e+20, "600 K": 5e+20, "900 K": 8e+20}, "seebeck_coefficient_at_that_power_factor_microvolt_per_K": {"300 K": 122, "600 K": 118, "900 K": 135}, "gap_of_these_bands_eV": 0.4}, "structure": {"cell": {"a": 4.268}, "sites": [["Ba", "1a", 0, 0, 0], ["B", "6f", 0.2058, 0.5, 0.5]], "relaxed_in": "r²SCAN", "starting_structure": "a measured one from the Crystallography Open Database"}, "ground_state": {"method": "r²SCAN", "program": "dft", "energy_above_hull_meV_per_atom": 0, "magnetic_order": "none"}, "notes_on_the_results": {"notes": ["The bands are r²SCAN's, corrected by a fit to HSE06's own levels at 58 k-points. Near the edges the fit misses a point that is left out of it by about 1 meV, on average.", "The bands have a gap of 0.40 eV, against a gap of 0.03 eV in r²SCAN with spin–orbit coupling.", "Within 0.3 eV of their top, the valence bands have maxima at X (3 valleys). Valleys with a barrier of under 15 meV between them count as one.", "If the real crystal has a gap, even HSE06 may leave it too narrow or closed, since the structure was relaxed without one, which can move the bonds that set it.", "The undoped crystal's own electrons and holes change the coefficient by 10 μV/K or more up to 10¹⁹ per cm³ at 600 K and up to 10¹⁹ at 900 K, and the second set's often at heavier doping and lower temperature too. Those values, of which some even have their sign reversed, hang on the gap, and on giving electrons and holes the same relaxation time.", "The remaining notes are on the crystal's structure and ground state.", "The ground state's bands, in r²SCAN, touch or overlap only slightly, and that functional can close a real gap."]}, "run_times": {"this_property": ["r²SCAN+SOC single point with band energies, 4 runs (7 atoms, 256 k-points): from 9 s (bands at 4 k-points) to 12 s (bands at 39 k-points) on 4 vCPUs (AMD EPYC), summing to 40 s.", "r²SCAN+SOC single point with band energies (7 atoms, 256 k-points, bands at 73 k-points): 8 s on 16 vCPUs (AMD EPYC).", "Gaussian-process model of a hybrid's correction to the bands, 3 runs: 1 to 2 s each on 4 vCPUs (AMD EPYC), summing to 5 s.", "HSE06+SOC single point with band energies, 2 runs (7 atoms, 5×5×5 k-mesh, light settings): 31 s (bands at 28 k-points) and 31 s (bands at 20 k-points) on 16 vCPUs (AMD EPYC).", "BoltzTraP2, band interpolation and Boltzmann transport (7 atoms, 4 bands, 112 irreducible k-points): 10 s on 4 vCPUs (AMD EPYC).", "BoltzTraP2, band interpolation and search for valleys (7 atoms, 4 bands, 112 irreducible k-points): 9 s on 4 vCPUs (AMD EPYC).", "Together these used 23 vCPU-minutes."]}}